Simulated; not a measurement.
{"formula": "C15H24CrN3", "space_group": "R3", "property": "orbital make-up of the electronic states", "method": {"name": "r²SCAN+rVV10, with Löwdin's projections of the states", "program": "our DFT code", "known_error": "In our tests on 61 crystals, our DFT code and VASP agreed within 0.05 eV on a centre and 1 point on a share nine times in ten, but another choice of orbitals often changes a share by 10 to 60% of itself, and typically moves a centre by 0.1 eV, or by 0.3 for an early metal's d and 0.7 for a metal's p."}, "notes": ["Our DFT code projects the states on free atoms' orbitals, made orthogonal by Löwdin's method, and our own script averages over energy, so counts and shares are approximate.", "A shell's centre is the mean energy of the middle 80% of its filled states, over all its element's atoms, and its marks are the means around their 10% and 90% points. Its count includes its share of the bonds, so a formally empty shell has one too.", "What a shell has below the lowest energy that is counted, as in the 2s bands of N, O and F, is left out, so its count can be short.", "Energies are from the valence-band top, and states are counted down to −12 eV. A shell may have gaps between its marks, so its centre is a mean and needn't be a level. Weight in a distant band can pull a mark far out, and the centre too.", "The shares of the highest filled and the lowest empty state are means over any states that are degenerate with them. Those within 0.3 eV can differ, since a flatter band nearby can outweigh that state.", "The rest of the states lies in shells that aren't named, such as most elements' outer s, or in no orbital, as between the atoms. Most metals' empty p shells aren't projected on, so their neighbours' counts and shares take in part of that weight.", "The remaining notes are on the crystal's structure and ground state.", "Without a U, the gap in r²SCAN+rVV10 of a compound with moments on an open d shell can be several times too narrow.", "r²SCAN+rVV10 can choose the wrong magnetic order, or give one to a crystal that really has none."], "caution": "The crystal's structure or ground state is in some doubt; see the notes after the results.", "structure": {"cell": {"a": 13.408, "c": 7.108}, "sites": [["N", "9b", 0.0078, 0.1246, 0], ["H", "9b", 0.0211, 0.2887, 1.0076], ["H", "9b", 0.0221, 0.7358, 0.4858], ["H", "9b", 0.0412, 0.8149, 0.9706], ["H", "9b", 0.0508, 0.2459, 0.7857], ["H", "9b", 0.0984, 0.8652, 0.199], ["H", "9b", 0.1017, 0.0423, 0.2777], ["H", "9b", 0.1497, 0.39, 0.5321], ["H", "9b", 0.2133, 0.7864, 0.8506], ["Cr", "3a", 0, 0, 0.7973], ["C", "9b", 0.0022, 0.8734, 0.6457], ["C", "9b", 0.0113, 0.7981, 0.5633], ["C", "9b", 0.0505, 0.875, 0.0821], ["C", "9b", 0.1164, 0.4456, 0.576], ["C", "9b", 0.1486, 0.0821, 0.1486]], "relaxed_in": "r²SCAN+rVV10", "starting_structure": "a measured one from the Crystallography Open Database"}, "values": {"filled_shells": {"N 2p": {"electrons_per_atom": 3.3, "centre_eV": -5.06, "lower_mark_eV": -9.3, "upper_mark_eV": -1.8}, "H 1s": {"electrons_per_atom": 0.7, "centre_eV": -5.93, "lower_mark_eV": -9.9, "upper_mark_eV": -3.0}, "Cr 3d": {"electrons_per_atom": 4.4, "centre_eV": -1.47, "lower_mark_eV": -3.6, "upper_mark_eV": -0.1}, "C 2p": {"electrons_per_atom": 3.0, "centre_eV": -4.49, "lower_mark_eV": -8.4, "upper_mark_eV": -1.1}}, "shares_within_0.3_eV_of_the_valence_band_top_percent": {"Cr 3d": 61, "C 2p": 35, "N 2p": 2, "H 1s": 1, "the rest": 2}, "shares_within_0.3_eV_of_the_conduction_band_bottom_percent": {"Cr 3d": 67, "C 2p": 28, "H 1s": 2, "the rest": 3}, "shares_of_the_highest_filled_state_percent": {"Cr 3d": 56, "C 2p": 34, "N 2p": 6, "H 1s": 1, "the rest": 3}, "shares_of_the_lowest_empty_state_percent": {"Cr 3d": 61, "C 2p": 30, "H 1s": 3, "N 2p": 1, "the rest": 5}, "other_spins_edge_below_the_valence_band_top_eV": 0.9, "other_spins_edge_above_the_conduction_band_bottom_eV": 0.86, "top_and_bottom_have_opposite_spins": true}, "ground_state": {"method": "r²SCAN+rVV10", "program": "our DFT code", "energy_above_hull_meV_per_atom": 296, "magnetic_order": "ferromagnetic", "kind_of_order_is_decided_in_this_method": false}, "notes_on_the_results": {"notes": ["The remaining notes are on the crystal's structure and ground state.", "Its volume ends 6% smaller than in the measured structure from which it began. The calculation leaves out thermal and zero-point expansion.", "The magnetic order is undecided, since the lowest states are too close to rank with confidence. The spins lie 7.1 Å or more apart and hardly couple, so they would be paramagnetic at all but the lowest temperatures.", "The gap depends on the order: in r²SCAN+rVV10 and on the same k-points, another state, with opposed spins and no net moment, has a gap that is 0.06 eV wider."]}, "run_times": {"this_property": ["Our DFT code, r²SCAN+rVV10 single point with density of states (43 atoms, 4×4×4 k-mesh, 9×9×9 k-mesh for the density of states, spin-polarised): 2.1 min on 16 vCPUs (AMD EPYC)."]}}